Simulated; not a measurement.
{"formula": "Sb(SO4)F3", "space_group": "P2_12_12_1", "property": "relaxed structure and formation energy", "method": {"name": "r²SCAN+rVV10", "program": "dft", "known_error": "On layered crystals in our tests, it missed measured formation enthalpies by 0.08 eV per atom and volumes by 1.9% on average; but in 131 F-rich crystals, r²SCAN+rVV10, mostly without a U, made every volume smaller than the measured one, by 6% on average. Its competing phases and elements may have used any of our builds. Put on one zero, their energies agreed within 0.13 meV per atom in nine of ten, but about one magnetic run in fifty ended in another state."}, "notes": ["The values with spin–orbit coupling rest on a further run, with no atom moved. All the others leave it out.", "The hull is built from a list of measured and predicted phases of these elements, in the same method. Most of those were relaxed by a learned potential and then loosely by DFT, which in a few left the potential's cell as it was.", "A label such as O1 counts that element's sites, in the structure's order.", "The gap in r²SCAN+rVV10 is typically 20 to 30% too narrow, by our tests."], "caution": "Some of these results are doubtful; see the notes after them.", "structure": {"cell": {"a": 5.706, "b": 8.361, "c": 10.012}, "sites": [["Sb", "4a", 0.2206, -0.0131, 0.5708], ["S", "4a", 0.0438, 0.8034, 0.8311], ["O", "4a", 0.1804, 0.2086, 0.6534], ["O", "4a", 0.0385, 0.923, 0.9445], ["O", "4a", 0.0085, 0.401, 0.7924], ["O", "4a", 0.2498, 0.2895, 0.3249], ["F", "4a", 0.0358, 1.04, 0.1906], ["F", "4a", 0.2401, 0.2141, -0.0061], ["F", "4a", 0.0309, 0.535, 1.0399]], "relaxed_in": "r²SCAN+rVV10", "before_relaxation": {"source": "a calculated one from the Materials Project", "space_group": "P2_12_12_1", "cell": {"a": 5.463, "b": 9.199, "c": 12.754}, "sites": [["Sb", "4a", 0.0897, 0.0112, 0.4947], ["S", "4a", 0.0472, 0.7913, 0.8397], ["O", "4a", 0.0858, 0.1529, 0.6113], ["O", "4a", 0.1241, 0.8708, 0.9465], ["O", "4a", 0.1511, 0.3709, 0.7066], ["O", "4a", 0.2409, 0.2487, 0.2815], ["F", "4a", 0.0474, 0.9284, 0.3608], ["F", "4a", 0.2179, 0.1276, 0.0621], ["F", "4a", 0.2278, 0.4488, 0.9668]]}}, "values": {"formation_energy_eV_per_atom": -1.796, "energy_above_hull_meV_per_atom": 0, "cohesive_energy_eV_per_atom": 4.01, "band_gap_eV": 3.85, "gap_is_direct": true, "least_direct_gap_eV": 3.85, "density_g_per_cm3": 3.82, "volume_Å3_per_atom": 13.27, "magnetic_order": "none", "formation_energy_with_spin_orbit_eV_per_atom": -1.791, "band_gap_with_spin_orbit_eV": 3.85, "least_direct_gap_with_spin_orbit_eV": 3.85, "dimensions_of_bonding": 3, "is_polar": false, "nearest_neighbours_Å": {"S–O": 1.41, "Sb–F": 1.85}, "neighbours": {"Sb": "3 F (1 at 1.85 and 2 at 1.86 Å) and 3 O (1 at 2.01, 1 at 2.03 and 1 at 2.04 Å) [SbF₃O₃ octahedron, angles 86 to 94°]", "S": "4 O (1 at 1.41 and 3 at 1.51 Å)", "O1, O2 and O3": "1 S at 1.51 Å and 1 Sb at 2.01 to 2.04 Å (S–O–Sb 128 to 135°)", "O4": "1 S at 1.41 Å", "F1, F2 and F3": "1 Sb at 1.85 to 1.86 Å"}, "lowest_mixture_of_other_formulas": [{"formula": "Sb2S6O21", "space_group": "P-1", "share_of_atoms": 0.537, "formation_energy_eV_per_atom": -1.335, "structure_is_from": "the Materials Project"}, {"formula": "SbF5", "space_group": "I4/m", "share_of_atoms": 0.389, "formation_energy_eV_per_atom": -2.438, "structure_is_by_analogy": true}, {"formula": "O2", "space_group": "C2/m", "share_of_atoms": 0.037, "formation_energy_eV_per_atom": -0.068, "structure_is_from": "the Materials Project"}, {"formula": "SbO2F", "space_group": "P2_1/c", "share_of_atoms": 0.037, "formation_energy_eV_per_atom": -1.791, "structure_is_from": "our own calculations"}], "energy_above_that_mixture_meV_per_atom": -62}, "notes_on_the_results": {"notes": ["DFT reaches this structure both by itself and after a learned potential has taken the relaxation's first steps. No distortion of lower symmetry was looked for, except any that an order of spins or orbitals brings, so the crystal may be unstable against one.", "The crystal's relaxation moved far from the starting structure.", "Through its 3 O and 3 F, Sb shares corners with 3 S. Through its 4 O, S shares corners with 3 Sb.", "The crystal's strongest bonds, judged by their lengths, formed chains before its relaxation, and now form a three-dimensional network. A bond that joins them, Sb–O, has shortened from 4.23 to 2.03 Å.", "The formation energy is relative to rhombohedral Sb, orthorhombic S₈, O₂ molecules and F₂ molecules.", "Another structure of this formula, one from the Materials Project in space group P2_12_12_1 too, whose strongest bonds, judged by their lengths, form chains, lies 94 meV per atom above the crystal.", "No moments survive from a start with parallel spins.", "The band gap is direct, at Γ."]}, "run_times": {"relaxation_and_ground_state": ["The learned potential PET-MAD, first guess at the structure, which DFT may not use (36 atoms): 38 s on 4 vCPUs (AMD EPYC).", "r²SCAN+rVV10 single point, 3 runs (36 atoms): from 17 s (24 k-points, spin-polarised) to 19 s (90 k-points) on 16 vCPUs (AMD EPYC), summing to 53 s.", "r²SCAN+rVV10 single point (36 atoms, 12 k-points): 20 s on 4 vCPUs (AMD EPYC).", "r²SCAN+rVV10 relaxation, 3 runs (36 atoms): from 10 s (12 k-points, 2 steps) to 45 s (12 k-points, 22 steps) on 16 vCPUs (AMD EPYC), summing to 86 s.", "r²SCAN+rVV10 single point with band energies, 2 runs (36 atoms, 24 k-points): 13 s (bands at 4 k-points) and 20 s (bands at 57 k-points) on 16 vCPUs (AMD EPYC).", "r²SCAN+rVV10+SOC single point with band energies (36 atoms, 12 k-points, bands at 12 k-points): 36 s on 16 vCPUs (AMD EPYC).", "Together these used 59 vCPU-minutes."]}}